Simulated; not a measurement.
{"formula": "PbMgTeO6", "space_group": "P-31c", "property": "spin–orbit splittings at the band edges", "method": {"name": "r²SCAN with spin–orbit coupling", "program": "dft", "known_error": "In our tests on 11 semiconductors with no atom heavier than tellurium, r²SCAN's split-off energies were typically 5% under the measured ones (in Carrier and Wei, arXiv:cond-mat/0403409), while its gaps are usually too narrow, and its spin splittings have had only one test against measurement (Sakano et al., arXiv:1205.3005)."}, "notes": ["The bands, and so the gap, were made self-consistent with spin–orbit coupling, with no atom moved.", "The crystal has an inversion, which with time reversal keeps every level twofold, so no band's spins are split."], "structure": {"cell": {"a": 5.185, "c": 9.111}, "sites": [["Pb", "2b", 0, 0, 0], ["Mg", "2c", "1/3", "2/3", 0.25], ["Te", "2d", "2/3", "1/3", 0.25], ["O", "12i", 0.0178, 0.3624, 0.6335]], "relaxed_in": "r²SCAN", "starting_structure": "a calculated one from the Alexandria database"}, "values": {"r²SCAN_gap_without_the_coupling_eV": 0.7, "r²SCAN_gap_with_the_coupling_eV": 0.72, "valence_top_at": "M", "conduction_bottom_at": "Γ", "valence_spin_splitting_meV": 0, "valence_spin_splitting_coefficient_α_eV_Å": 0, "conduction_spin_splitting_meV": 0, "conduction_spin_splitting_coefficient_α_eV_Å": 0}, "ground_state": {"method": "r²SCAN", "program": "dft", "energy_above_hull_meV_per_atom": 13, "magnetic_order": "none"}, "notes_on_the_results": {"notes": ["Without the coupling, neither edge is a threefold level that lies clear of the other bands, so no split-off energy is given.", "The remaining notes are on the crystal's structure and ground state.", "At its size, the gap in r²SCAN is typically 20 to 40% too narrow, by our tests, and can be under half the real one."]}, "run_times": {"this_property": ["r²SCAN+SOC single point with band energies (18 atoms, 75 k-points, with a search for the band edges over many further k-points): 19 s on 16 vCPUs (Intel Xeon)."]}}